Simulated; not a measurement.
{"formula": "BaAg5Ga7", "space_group": "Imm2", "property": "electric field gradients and quadrupole couplings", "method": {"name": "r²SCAN", "program": "dft", "known_error": "In our tests on 74 crystals, 83 quadrupole couplings of various elements lay typically 10% from the measured ones, and within 25% four times in five, though small ones can be far off."}, "notes": ["The gradients are for atoms at rest. Vzz is the tensor's principal value of largest size. A coupling is the size of eQVzz/h, for the isotope's tabulated quadrupole moment Q (Stone, IAEA, INDC(NDS)-0833, 2021). A site's number counts its element's sites in the structure's order."], "caution": "Some of these results are doubtful; see the notes after them.", "values": {"sites": {"Ba": {"Vzz_1e21_V_per_m2": 3.27, "asymmetry": 0.16, "isotope": "137Ba", "quadrupole_coupling_size_MHz": 18.7, "highest_NQR_line_MHz": 9.38}, "Ag1": {"Vzz_1e21_V_per_m2": -5.05, "asymmetry": 0.23}, "Ag2": {"Vzz_1e21_V_per_m2": -2.34, "asymmetry": 0.87}, "Ga1": {"Vzz_1e21_V_per_m2": 6.62, "asymmetry": 0.48, "Vzz_axis": "along a", "isotope": "69Ga", "quadrupole_coupling_size_MHz": 27.4, "highest_NQR_line_MHz": 14.2}, "Ga2": {"Vzz_1e21_V_per_m2": -5.82, "asymmetry": 0.78, "Vzz_axis": "along c (towards a neighbouring Ga)", "isotope": "69Ga", "quadrupole_coupling_size_MHz": 24.1, "highest_NQR_line_MHz": 13.2}, "Ga3": {"Vzz_1e21_V_per_m2": 3.96, "asymmetry": 0.09, "Vzz_axis": "along c", "isotope": "69Ga", "quadrupole_coupling_size_MHz": 16.4, "highest_NQR_line_MHz": 8.21}, "Ga4": {"Vzz_1e21_V_per_m2": -2.72, "asymmetry": 0.9, "Vzz_axis": "at 39° to its shortest bond (to Ag)", "isotope": "69Ga", "quadrupole_coupling_size_MHz": 11.2, "highest_NQR_line_MHz": 6.32}, "Ga5": {"Vzz_1e21_V_per_m2": 5.73, "asymmetry": 0.97, "Vzz_axis": "along a", "isotope": "69Ga", "quadrupole_coupling_size_MHz": 23.7, "highest_NQR_line_MHz": 13.6}}}, "structure": {"cell": {"a": 5.605, "b": 9.456, "c": 9.435}, "sites": [["Ba", "2a", 0, 0, 0], ["Ag", "2b", 0, 0.5, 0.2871], ["Ag", "8e", 0.2472, 0.2553, 0.7409], ["Ga", "2a", 0, 0, 0.359], ["Ga", "2a", 0, 0, 0.6405], ["Ga", "2b", 0, 0.5, 0.7592], ["Ga", "4d", 0, 0.2662, 0.4878], ["Ga", "4d", 0, 0.3573, 0.0106]], "relaxed_in": "r²SCAN", "starting_structure": "a calculated one from the Alexandria database"}, "ground_state": {"method": "r²SCAN", "program": "dft", "energy_above_hull_meV_per_atom": 90, "magnetic_order": "none"}, "notes_on_the_results": {"notes": ["By Löwdin's projections, Ga1's p orbital along the axis of Vzz holds 0.58 electrons, and the two across it 0.77 each on average; Ga2's p orbital along the axis of Vzz holds 0.80 electrons, and the two across it 0.69 each on average; Ga5's p orbital along the axis of Vzz holds 0.59 electrons, and the two across it 0.78 each on average. These counts move charge from anions to cations, so they compare only between sites with like neighbours, and to about 0.03 electron. In our tests an imbalance of under 0.2 electron followed the gradient poorly.", "At Ba, Ag1 and Ag2, a coarser mesh of k-points may change the gradient by up to a quarter, or by 0.04 × 10²¹ V/m² where it is small.", "Where the asymmetry is near 1, Vzz's sign and axis say little."]}, "run_times": {"this_property": ["r²SCAN single point with electric field gradients, 2 runs (13 atoms): 20 s (360 k-points) and 31 s (768 k-points) on 16 vCPUs (AMD EPYC).", "r²SCAN single point (13 atoms, 360 k-points): 28 s on 16 vCPUs (AMD EPYC).", "Together these used 21 vCPU-minutes."]}}